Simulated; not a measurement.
{"formula": "CaMgSn", "space_group": "P-62m", "property": "orbital make-up of the electronic states", "method": {"name": "r²SCAN, with Löwdin's projections of the states", "program": "our DFT code", "known_error": "In our tests on 61 crystals, our DFT code and VASP agreed within 0.05 eV on a centre and 1 point on a share nine times in ten, but another choice of orbitals often changes a share by 10 to 60% of itself, and typically moves a centre by 0.1 eV, or by 0.3 for an early metal's d and 0.7 for a metal's p."}, "notes": ["Our DFT code projects the states on free atoms' orbitals, made orthogonal by Löwdin's method, and our own script averages over energy, so counts and shares are approximate.", "A shell's centre is the mean energy of the middle 80% of its filled states, over all its element's atoms, and its marks are the means around their 10% and 90% points. Its count includes its share of the bonds, so a formally empty shell has one too.", "Energies are from the Fermi level, and states are counted down to −17 eV. A shell may have gaps between its marks, so its centre is a mean and needn't be a level. Weight in a distant band can pull a mark far out, and the centre too.", "Densities of states are of both spins, and are converged to about 5%, except beside narrow peaks and in dips. Those at the Fermi level are averaged over about 0.1 eV, so beside a steep edge they take in its tail.", "The rest of the states lies in shells that aren't named, such as most elements' outer s, or in no orbital, as between the atoms. Most metals' empty p shells aren't projected on, so their neighbours' counts and shares take in part of that weight.", "The empty d shell of Ca is projected on for the shares, and not for the counts.", "The d shell of Ca is wide enough to take in part of the neighbours' states, so its weight at the Fermi level can be too high.", "These states are calculated without spin–orbit coupling, which would split Sn 5p."], "caution": "The crystal's structure or ground state is in some doubt; see the notes after the results.", "values": {"filled_shells": {"Sn 5s": {"electrons_per_atom": 1.7, "centre_eV": -7.56, "lower_mark_eV": -8.4, "upper_mark_eV": -4.8}, "Sn 5p": {"electrons_per_atom": 4.5, "centre_eV": -2.08, "lower_mark_eV": -3.9, "upper_mark_eV": -0.9}}, "states_at_the_fermi_level_per_eV_per_atom": 0.005, "mean_states_per_eV_per_atom_in_ranges_from_the_fermi_level": {"−1.5 to 0 eV": 0.41, "−0.3 to 0 eV": 0.024, "0 to 0.3 eV": 0.008, "0 to 1.5 eV": 0.44}, "shares_at_the_fermi_level_percent": {"Sn 5p": 59, "Ca 3d": 22, "Sn 5s": 1, "the rest": 18}, "states_at_the_fermi_level_per_eV_per_atom_of_its_element": {"Ca 3d": 0.003, "Sn 5s": 0.0, "Sn 5p": 0.009}}, "structure": {"cell": {"a": 7.677, "c": 4.716}, "sites": [["Ca", "3f", 0.4271, 0, 0], ["Mg", "3g", 0.7511, 0, 0.5], ["Sn", "1a", 0, 0, 0], ["Sn", "2d", "1/3", "2/3", 0.5]], "relaxed_in": "r²SCAN", "starting_structure": "a calculated one from the Open Quantum Materials Database"}, "ground_state": {"method": "r²SCAN", "program": "our DFT code", "energy_above_hull_meV_per_atom": 0, "magnetic_order": "none"}, "notes_on_the_results": {"notes": ["Within 1.5 eV of the Fermi level the density of states, per eV and atom and averaged over about 0.1 eV, is highest (0.82) at the lower end of that range. Within 1.5 eV of the Fermi level it is lowest (0.002) at +0.05 eV.", "The remaining notes are on the crystal's structure and ground state.", "The ground state's bands, in r²SCAN, touch or overlap only slightly, and that functional can close a real gap."]}, "run_times": {"this_property": ["Our DFT code, r²SCAN single point with density of states, 2 runs (9 atoms, 288 k-points, 1,400-point k-mesh for the density of states): 25 to 35 s each on 16 vCPUs (AMD EPYC).", "Of these, the runs added for the analysis of the shells (methods run: r²SCAN) used 9.3 vCPU-minutes.", "Of these, the runs added for the analysis of the Fermi level (methods run: r²SCAN) used 6.7 vCPU-minutes.", "A calculation may also rest on runs that weren't added for it."]}}